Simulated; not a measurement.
{"formula": "La2Ni3Sb4", "space_group": "P-4m2", "property": "electric field gradients and quadrupole couplings", "method": {"name": "r²SCAN", "program": "our DFT code", "known_error": "In our tests on 74 crystals, 83 quadrupole couplings of various elements lay typically 10% from the measured ones, and within 25% four times in five, though small ones can be far off."}, "notes": ["The gradients are for atoms at rest. Vzz is the tensor's principal value of largest size. A coupling is the size of eQVzz/h, for the isotope's tabulated quadrupole moment Q (Stone, IAEA, INDC(NDS)-0833, 2021). A site's number counts its element's sites in the structure's order.", "Spin–orbit coupling is left out, which can move the gradients at and beside Sb. In our tests it moved some heavy elements' by next to nothing, and Bi's in Bi₂Se₃ by over half."], "caution": "Some of these results are doubtful; see the notes after them.", "structure": {"cell": {"a": 4.397, "c": 10.47}, "sites": [["La", "2g", 0, 0.5, 0.2565], ["Ni", "1a", 0, 0, 0], ["Ni", "1b", 0.5, 0.5, 0], ["Ni", "1c", 0.5, 0.5, 0.5], ["Sb", "2g", 0, 0.5, 0.607], ["Sb", "2g", 0, 0.5, 0.8868]], "relaxed_in": "r²SCAN", "starting_structure": "a guess, made by putting other elements into a known structure and scaling its cell"}, "values": {"sites": {"La": {"Vzz_1e21_V_per_m2": -0.64, "asymmetry": 0.53, "isotope": "139La", "quadrupole_coupling_size_MHz": 3.2, "highest_NQR_line_MHz": 0.666}, "Ni1": {"Vzz_1e21_V_per_m2": 0.46, "asymmetry": 0.0, "isotope": "61Ni", "quadrupole_coupling_size_MHz": 1.8, "highest_NQR_line_MHz": 0.902}, "Ni2": {"Vzz_1e21_V_per_m2": 0.09, "asymmetry": 0.0, "isotope": "61Ni", "quadrupole_coupling_size_MHz": 0.338, "highest_NQR_line_MHz": 0.169}, "Ni3": {"Vzz_1e21_V_per_m2": 0.55, "asymmetry": 0.0, "isotope": "61Ni", "quadrupole_coupling_size_MHz": 2.16, "highest_NQR_line_MHz": 1.08}, "Sb1": {"Vzz_1e21_V_per_m2": 24.9, "asymmetry": 0.34, "Vzz_axis": "along c", "isotope": "121Sb", "quadrupole_coupling_size_MHz": 327, "highest_NQR_line_MHz": 96.0}, "Sb2": {"Vzz_1e21_V_per_m2": 21.2, "asymmetry": 0.16, "Vzz_axis": "along c", "isotope": "121Sb", "quadrupole_coupling_size_MHz": 279, "highest_NQR_line_MHz": 83.2}}}, "ground_state": {"method": "r²SCAN", "program": "our DFT code", "energy_above_hull_meV_per_atom": 36, "magnetic_order": "none"}, "notes_on_the_results": {"notes": ["By Löwdin's projections, Sb1's p orbital along the axis of Vzz holds 1.03 electrons, and the two across it 1.29 each on average; Sb2's p orbital along the axis of Vzz holds 1.07 electrons, and the two across it 1.29 each on average. These counts move charge from anions to cations, so they compare only between sites with like neighbours, and to about 0.03 electron. In our tests such counts followed large changes of a gradient, but not always those of about 10%.", "The gradient at Ni1, Ni2 and Ni3 is less sure than the known error says. In our repeats of gradients over 0.3 × 10²¹ V/m² that passed our other checks, our DFT code's and VASP's sizes differed by over a quarter at 17 of 48 sites of Ni and 12 of 44 of Ir, against 4% of all others.", "At La, Ni1, Ni2 and Ni3, a coarser mesh of k-points may change the gradient by up to a quarter, or by 0.04 × 10²¹ V/m² where it is small."]}, "run_times": {"this_property": ["Our DFT code, r²SCAN single point with electric field gradients (9 atoms, 1,960 k-points): 45 s on 16 vCPUs (AMD EPYC).", "Our DFT code, r²SCAN single point with electric field gradients (9 atoms, 968 k-points): 96 s on 4 vCPUs (AMD EPYC).", "Our DFT code, r²SCAN single point (9 atoms, 432 k-points): 54 s on 4 vCPUs (AMD EPYC).", "Together these used 22 vCPU-minutes."]}}